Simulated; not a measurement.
{"formula": "Y3Ni4Ga4", "space_group": "I-43m", "property": "electric field gradients and quadrupole couplings", "method": {"name": "r²SCAN", "program": "our DFT code", "known_error": "In our tests on 74 crystals, none a known magnet or with a U, 83 quadrupole couplings lay typically 10% from the measured ones, but small ones can be far off, and in four salts with nearly degenerate d orbitals Fe's Mössbauer splittings were mostly 1.6 to 3 times too large."}, "notes": ["The gradients are for atoms at rest. Vzz is the tensor's principal value of largest size. A coupling is the size of eQVzz/h, for the isotope's tabulated quadrupole moment Q (Stone, IAEA, INDC(NDS)-0833, 2021).", "The gradient at Ni is less sure than the known error says. In our repeats of gradients over 0.3 × 10²¹ V/m² that passed our other checks, our DFT code's and VASP's sizes differed by over a quarter at 17 of 48 sites of Ni and 12 of 44 of Ir, against 4% of all others.", "The gradients are those of the magnetic state, whose order, uneven filling of the orbitals or slight distortion can give a site a gradient or an asymmetry that the structure's symmetry forbids. Where it makes a site's atoms differ, the largest is given. An NQR line leaves out the hyperfine field of that order, which would split it."], "caution": "Some of these results are doubtful; see the notes after them.", "structure": {"cell": {"a": 7.269}, "sites": [["Y", "6b", 0, 0.5, 0.5], ["Ni", "8c", 0.1225, 0.1225, 0.1225], ["Ga", "8c", 0.3032, 0.3032, 0.3032]], "relaxed_in": "r²SCAN", "starting_structure": "a calculated one from the Alexandria database"}, "values": {"sites": {"Y": {"Vzz_1e21_V_per_m2": -12.4, "asymmetry": 0.0}, "Ni": {"Vzz_1e21_V_per_m2": -1.04, "asymmetry": 0.0, "isotope": "61Ni", "quadrupole_coupling_size_MHz": 4.08, "highest_NQR_line_MHz": 2.04}, "Ga": {"Vzz_1e21_V_per_m2": -9.45, "asymmetry": 0.0, "Vzz_axis": "along ⟨111⟩ (towards a neighbouring Ni)", "isotope": "69Ga", "quadrupole_coupling_size_MHz": 39.1, "highest_NQR_line_MHz": 19.5}}}, "ground_state": {"method": "r²SCAN", "program": "our DFT code", "energy_above_hull_meV_per_atom": 51, "magnetic_order": "ferromagnetic"}, "notes_on_the_results": {"notes": ["Among the atoms of Ga, Vzz lies along 4 different directions.", "By Löwdin's projections, Ga's p orbital along the axis of Vzz holds 0.94 electrons, and the two across it 0.84 each on average. These counts move charge from anions to cations, so they compare only between sites with like neighbours, and to about 0.03 electron. In our tests an imbalance of under 0.2 electron followed the gradient poorly.", "At Y and Ni, a coarser mesh of k-points may change the gradient by up to a quarter, or by 0.04 × 10²¹ V/m² where it is small.", "The remaining notes are on the crystal's structure and ground state.", "Another structure of this formula, one from Alexandria in space group Immm, lies 7 meV per atom below the crystal.", "DFT often gives a metal weak moments that the real one lacks, so this one's may not be real."]}, "run_times": {"this_property": ["Our DFT code, r²SCAN single point with electric field gradients (11 atoms, 10×10×10 k-mesh, spin-polarised): 51 s on 16 vCPUs (Intel Xeon).", "Our DFT code, r²SCAN single point with electric field gradients (11 atoms, 8×8×8 k-mesh, spin-polarised): 2.5 min on 4 vCPUs (Intel Xeon).", "Our DFT code, r²SCAN single point (11 atoms, 8×8×8 k-mesh, spin-polarised): 2.8 min on 4 vCPUs (Intel Xeon).", "Together these used 35 vCPU-minutes."]}}